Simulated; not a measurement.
{"material": "I4/mmm HfH₂(112) on Fm-3m Co₂MnSi(110)", "family": "joints between two conductors", "design": {"substrate": "Co2MnSi", "film": "HfH2", "fit": 1}, "method": "One abrupt interface between two stoichiometric slabs in vacuum, at 0 K, with the film strained to the substrate. Indices are on the axes of each space group's standard setting. Each crystal was relaxed beforehand in r²SCAN+rVV10 in VASP. The learned potential PET-MAD ranked its faces and endings, and with D3 chose the arrangement, and but for magnetic metals and some other magnets set the film's thinning and inner displacements and each slab's far face, which DFT holds as they are. r²SCAN+rVV10 in our DFT code (PAW, 480 eV, dipole correction) relaxed up to 6 Å on each side of the interface, and the same atoms of each slab alone, for up to three pairs of endings. The values are those of the pair with the highest work of separation less the cost of its two cuts, which is the potential's less what the bare slabs gain in DFT.", "check_against_measurements": {"summary": "The works were compared with published values for 30 pairs. The 6 pairs of solid elements, whose values rest on estimated surface energies, were 0.27 J/m² off (root mean square), but the 24 of a metal on a carbide, nitride or boride, mostly measured as liquid drops and then raised by 28% (the median by which the solid metals' calculated surface energies exceed their liquids' measured surface tensions), were 1.3 J/m² too high on average, and their differences hardly beat predicting none (1.15 against 1.26 J/m²). The work functions of 41 faces, nearly all of elements, were 0.31 eV off, and 0.11 eV too low on average. Works between other compounds, and the distance, are unchecked. About a fifth of the library was added after this comparison: most of its magnets, ordered alloys and semimetals, every crystal of over 24 atoms, and those with Pr, Nd or a noble gas.", "properties": {"work of separation": {"bar": "missed, with an error in a change of 1.18 J/m², against a bar of 0.45 and 1.44 for predicting no change", "least_change_taken_as_resolved": "1.45 J/m²"}, "contact potential": {"bar": "missed, with an error in a change of 0.41 eV, against a bar of 0.30 and 0.82 for predicting no change", "least_change_taken_as_resolved": "0.45 eV"}}}, "warnings": ["Nothing tests how far the two crystals would react in time, or whether this interface could be grown. Other faces, endings or oxygen contents can give very different values."], "substrate": {"formula": "Co2MnSi", "space_group": "Fm-3m", "lattice_lengths_A": [5.573, 5.573, 5.573], "face": "(110)", "cells_in_the_ending": 1, "outer_planes_before_relaxing": "Co₂MnSi, Co₂MnSi at 2.0 Å", "on_the_relaxed_bare_face": "each element's outermost atom lies at a depth of 0.0 Å for Mn, 0.1 Å for Co and 0.2 Å for Si", "bare_work_function_eV": 4.79}, "film": {"formula": "HfH2", "space_group": "I4/mmm", "lattice_lengths_A": [3.45, 3.45, 4.309], "face": "(112)", "cells_in_the_ending": 1, "outer_planes_before_relaxing": "HfH₂, HfH₂ at 1.6 Å", "on_the_relaxed_bare_face": "each element's outermost atom lies at a depth of 0.0 Å for H and 0.4 Å for Hf", "note": "The lattice lengths are the unstrained crystal's, and the bare levels the strained film's.", "bare_work_function_eV": 3.32}, "fit": "4 cells of HfH₂(112) on 3 of Co₂MnSi(110), with [11-1] along [1-1-2], in 65.9 Å² and 156 atoms; the film is strained by +4.9% and −1.1% in the plane and −1.6% along its normal", "values": {"work_of_separation_J_per_m2": 2.79, "shortest_distance_across_A": 1.98, "contact_potential_eV": -1.47}, "standard_errors": {}, "definitions": {"work_of_separation_J_per_m2": "The energy to part the interface into two relaxed slabs, with the film still strained.", "shortest_distance_across_A": "The shortest distance between an atom of the substrate and one of the film.", "contact_potential_eV": "The film's work function less the substrate's, on the bare faces that join."}, "search": ["the learned potential PET-MAD, with D3's dispersion, relaxed 32 placings, and has a work of separation of 2.97 J/m² for this one", "Co₂MnSi ends, before relaxing and in one cell of its face, in Co₂MnSi, Co₂MnSi at 2.0 Å", "HfH₂ ends, before relaxing and in one cell of its face, in HfH₂, HfH₂ at 1.6 Å", "the potential has no spin, and was given Ni in place of Co", "in the search, ferromagnetic Co₂MnSi kept its bulk's structure throughout"], "other_endings": [], "bonding": "shortest distance across 1.98 Å (H–Co, the film's atom first); contacts within 1.17 times their covalent radii and 0.7 Å of both atoms' shortest: Hf–Co 4.6 per nm² at 2.37–2.80 Å, Hf–Mn 3.0 per nm² at 2.72–2.78 Å, Hf–Si 3.0 per nm² at 2.74–2.79 Å", "structure": {"cell_A": [[3.941, 5.573, 0.0], [-7.881, 5.573, 0.0], [0.0, 0.0, 35.84]], "symbols": "Co Co Mn Si Co Co Mn Si Co Co Mn Si Co Co Mn Si Co Co Mn Si Co Co Mn Si Co Co Mn Si Co Co Mn Si Co Co Mn Si Co Co Mn Si Co Co Mn Si Co Co Mn Si Co Co Mn Si Co Co Mn Si Co Co Mn Si Co Co Mn Si Co Co Mn Si Co Co Mn Si Hf H H Hf H H Hf H H Hf H H Hf H H Hf H H Hf H H Hf H H Hf H H Hf H H Hf H H Hf H H Hf H H Hf H H Hf H H Hf H H Hf H H Hf H H Hf H H Hf H H Hf H H Hf H H Hf H H Hf H H Hf H H Hf H H Hf H H Hf H H", "substrate_atoms": 72, "positions_from_the_learned_potential_A": [[-3.94, 9.75, 7.0], [-3.94, 6.97, 7.0], [-1.97, 8.36, 7.0], [-1.97, 5.57, 7.0], [-1.97, 6.97, 8.97], [-1.97, 9.75, 8.97], [-3.94, 5.57, 8.97], [-3.94, 8.36, 8.97], [-3.94, 9.75, 10.94], [-3.94, 6.97, 10.94], [-1.97, 8.36, 10.94], [-1.97, 5.57, 10.94], [-1.97, 6.97, 12.91], [-1.97, 9.75, 12.91], [-3.94, 5.57, 12.91], [-3.94, 8.36, 12.91], [-3.94, 9.75, 14.88], [-3.94, 6.97, 14.88], [-1.97, 8.36, 14.88], [-1.97, 5.57, 14.88], [-1.97, 6.97, 16.86], [-1.97, 9.75, 16.86], [-3.94, 5.57, 16.86], [-3.94, 8.36, 16.86], [-0.0, 4.18, 7.0], [-0.0, 1.39, 7.0], [1.97, 2.79, 7.0], [-5.91, 5.57, 7.0], [-5.91, 6.97, 8.97], [1.97, 4.18, 8.97], [-0.0, 0.0, 8.97], [-0.0, 2.79, 8.97], [-0.0, 4.18, 10.94], [-0.0, 1.39, 10.94], [1.97, 2.79, 10.94], [-5.91, 5.57, 10.94], [-5.91, 6.97, 12.91], [1.97, 4.18, 12.91], [-0.0, 0.0, 12.91], [-0.0, 2.79, 12.91], [0.0, 4.18, 14.88], [-0.0, 1.39, 14.88], [1.97, 2.79, 14.88], [-5.91, 5.57, 14.88], [-5.91, 6.97, 16.86], [1.97, 4.18, 16.86], [0.0, 0.0, 16.86], [-0.0, 2.79, 16.86], [-3.94, 4.18, 7.0], [-0.0, 6.97, 7.0], [-1.97, 2.79, 7.0], [1.97, 5.57, 7.0], [-1.97, 1.39, 8.97], [-1.97, 4.18, 8.97], [-0.0, 5.57, 8.97], [-0.0, 8.36, 8.97], [-3.94, 4.18, 10.94], [-0.0, 6.97, 10.94], [-1.97, 2.79, 10.94], [1.97, 5.57, 10.94], [1.97, 6.97, 12.91], [-1.97, 4.18, 12.91], [-0.0, 5.57, 12.91], [-3.94, 2.79, 12.91], [-3.94, 4.18, 14.88], [-0.0, 6.97, 14.88], [-1.97, 2.79, 14.88], [1.97, 5.57, 14.88], [1.97, 6.97, 16.86], [-1.97, 4.18, 16.86], [-0.0, 5.57, 16.86], [-0.0, 8.36, 16.86], [0.41, 4.84, 28.41], [2.31, 5.56, 28.83], [-3.47, 9.65, 28.84], [3.33, 4.78, 27.25], [-4.65, 8.34, 27.04], [1.47, 4.01, 27.05], [0.34, 4.72, 25.51], [2.3, 5.41, 25.56], [-3.6, 9.59, 25.55], [3.21, 4.6, 23.95], [-4.7, 8.1, 23.95], [1.27, 3.88, 23.95], [0.17, 4.48, 22.37], [2.12, 5.21, 22.34], [-3.74, 9.34, 22.34], [3.06, 4.39, 20.68], [-4.86, 7.9, 20.75], [1.15, 3.68, 20.75], [0.05, 4.38, 19.13], [1.98, 5.08, 19.19], [-3.75, 9.12, 19.29], [-3.53, 7.62, 28.41], [-1.63, 8.35, 28.83], [0.47, 6.87, 28.84], [-0.61, 7.56, 27.25], [-0.71, 5.55, 27.04], [-2.47, 6.8, 27.05], [-3.6, 7.51, 25.51], [-1.64, 8.2, 25.56], [0.34, 6.8, 25.55], [-0.73, 7.39, 23.95], [-0.76, 5.32, 23.95], [-2.67, 6.67, 23.95], [-3.77, 7.27, 22.38], [-1.82, 7.99, 22.34], [0.2, 6.56, 22.35], [-0.88, 7.17, 20.71], [-0.93, 5.12, 20.75], [-2.79, 6.46, 20.76], [-3.86, 7.05, 19.15], [-1.96, 7.88, 19.22], [0.09, 6.42, 19.08], [-1.56, 2.05, 28.41], [0.34, 2.78, 28.83], [-5.44, 6.87, 28.84], [1.36, 1.99, 27.25], [-6.62, 5.55, 27.04], [-0.5, 1.22, 27.05], [-1.63, 1.93, 25.51], [0.33, 2.63, 25.56], [-5.57, 6.8, 25.55], [1.24, 1.81, 23.95], [-6.67, 5.32, 23.95], [-0.7, 1.1, 23.95], [-1.8, 1.7, 22.36], [0.14, 2.42, 22.34], [-5.71, 6.55, 22.35], [1.1, 1.61, 20.72], [-6.85, 5.14, 20.77], [-0.82, 0.87, 20.76], [-1.92, 1.54, 19.21], [-0.03, 2.34, 19.28], [-5.8, 6.45, 19.15], [-5.5, 4.84, 28.41], [-3.6, 5.56, 28.83], [-1.5, 4.08, 28.84], [-2.58, 4.78, 27.25], [-2.68, 2.77, 27.04], [-4.44, 4.01, 27.05], [-5.57, 4.72, 25.51], [-3.61, 5.41, 25.56], [-1.63, 4.01, 25.55], [-2.7, 4.6, 23.95], [-2.73, 2.53, 23.95], [-4.64, 3.88, 23.95], [-5.74, 4.48, 22.36], [-3.79, 5.2, 22.34], [-1.79, 3.78, 22.32], [-2.86, 4.4, 20.67], [-2.91, 2.36, 20.76], [-4.76, 3.66, 20.75], [-5.84, 4.39, 19.2], [-3.87, 5.08, 18.83], [-1.86, 3.62, 19.16]], "relaxed_positions_A": [[-3.94, 9.75, 7.0], [-3.94, 6.97, 7.0], [-1.97, 8.36, 7.0], [-1.97, 5.57, 7.0], [-1.97, 6.97, 8.97], [-1.97, 9.75, 8.97], [-3.94, 5.57, 8.97], [-3.94, 8.36, 8.97], [-3.94, 9.75, 10.94], [-3.94, 6.97, 10.94], [-1.97, 8.36, 10.94], [-1.97, 5.57, 10.94], [-1.97, 6.95, 12.9], [-1.97, 9.75, 12.91], [-3.94, 5.58, 12.9], [-3.94, 8.36, 12.92], [-3.94, 9.78, 14.88], [-3.93, 6.93, 14.9], [-1.97, 8.32, 14.84], [-1.97, 5.58, 14.96], [-2.03, 7.1, 17.01], [-1.96, 9.74, 16.68], [-3.88, 5.48, 16.92], [-3.94, 8.42, 16.71], [0.0, 4.18, 7.0], [0.0, 1.39, 7.0], [1.97, 2.79, 7.0], [-5.91, 5.57, 7.0], [-5.91, 6.97, 8.97], [1.97, 4.18, 8.97], [0.0, 0.0, 8.97], [0.0, 2.79, 8.97], [0.0, 4.18, 10.94], [0.0, 1.39, 10.94], [1.97, 2.79, 10.94], [-5.91, 5.57, 10.94], [-5.91, 6.98, 12.94], [1.97, 4.17, 12.94], [-0.0, 0.0, 12.9], [0.0, 2.79, 12.92], [-0.01, 4.21, 14.9], [0.0, 1.37, 14.88], [1.97, 2.79, 14.97], [-5.91, 5.6, 14.88], [-5.82, 6.95, 17.06], [1.88, 4.19, 17.04], [-0.01, 0.01, 17.01], [0.0, 2.73, 16.73], [-3.94, 4.18, 7.0], [0.0, 6.97, 7.0], [-1.97, 2.79, 7.0], [1.97, 5.57, 7.0], [-1.97, 1.39, 8.97], [-1.97, 4.18, 8.97], [0.0, 5.57, 8.97], [0.0, 8.36, 8.97], [-3.94, 4.18, 10.94], [0.0, 6.97, 10.94], [-1.97, 2.79, 10.94], [1.97, 5.57, 10.94], [1.97, 6.98, 12.91], [-1.97, 4.2, 12.9], [0.01, 5.57, 12.9], [-3.94, 2.79, 12.89], [-3.93, 4.19, 14.86], [-0.0, 6.97, 14.85], [-1.97, 2.84, 14.85], [1.97, 5.55, 14.87], [1.96, 6.99, 16.67], [-1.89, 4.04, 17.05], [-0.04, 5.68, 16.88], [0.0, 8.37, 16.75], [0.32, 4.72, 28.39], [2.22, 5.45, 28.82], [-3.56, 9.54, 28.82], [3.24, 4.66, 27.23], [-4.74, 8.23, 27.03], [1.38, 3.9, 27.03], [0.25, 4.61, 25.5], [2.21, 5.3, 25.54], [-3.69, 9.47, 25.54], [3.12, 4.49, 23.93], [-4.8, 7.99, 23.93], [1.18, 3.77, 23.93], [0.06, 4.36, 22.36], [2.02, 5.09, 22.32], [-3.83, 9.24, 22.32], [2.98, 4.31, 20.67], [-4.96, 7.83, 20.77], [1.07, 3.56, 20.76], [0.03, 4.15, 19.14], [1.96, 4.88, 19.03], [-3.83, 9.14, 19.22], [-3.62, 7.51, 28.39], [-1.72, 8.24, 28.82], [0.38, 6.76, 28.82], [-0.7, 7.45, 27.23], [-0.8, 5.44, 27.03], [-2.56, 6.68, 27.03], [-3.7, 7.39, 25.5], [-1.73, 8.09, 25.54], [0.25, 6.69, 25.54], [-0.82, 7.27, 23.93], [-0.85, 5.2, 23.93], [-2.77, 6.56, 23.93], [-3.86, 7.15, 22.36], [-1.9, 7.87, 22.29], [0.1, 6.45, 22.3], [-0.95, 7.07, 20.63], [-1.0, 5.02, 20.68], [-2.88, 6.36, 20.68], [-3.99, 7.15, 19.14], [-2.01, 7.75, 19.04], [0.04, 6.23, 19.07], [-1.65, 1.94, 28.39], [0.25, 2.66, 28.82], [-5.53, 6.76, 28.82], [1.27, 1.88, 27.23], [-6.71, 5.44, 27.03], [-0.59, 1.11, 27.03], [-1.73, 1.82, 25.5], [0.24, 2.51, 25.54], [-5.66, 6.69, 25.54], [1.15, 1.7, 23.93], [-6.77, 5.2, 23.93], [-0.79, 0.98, 23.93], [-1.9, 1.59, 22.34], [0.06, 2.3, 22.32], [-5.8, 6.45, 22.32], [1.0, 1.47, 20.67], [-6.89, 5.03, 20.7], [-0.93, 0.78, 20.71], [-2.01, 1.42, 19.04], [-0.1, 2.17, 19.22], [-5.91, 6.44, 18.98], [-5.59, 4.72, 28.39], [-3.69, 5.45, 28.82], [-1.59, 3.97, 28.82], [-2.67, 4.66, 27.23], [-2.77, 2.65, 27.03], [-4.53, 3.9, 27.03], [-5.67, 4.61, 25.5], [-3.71, 5.3, 25.54], [-1.72, 3.9, 25.54], [-2.79, 4.49, 23.93], [-2.82, 2.42, 23.93], [-4.74, 3.77, 23.93], [-5.82, 4.37, 22.34], [-3.87, 5.08, 22.3], [-1.89, 3.67, 22.29], [-2.95, 4.28, 20.61], [-2.97, 2.24, 20.69], [-4.85, 3.57, 20.7], [-5.87, 4.28, 19.05], [-3.97, 5.08, 19.03], [-1.94, 3.57, 18.98]], "largest_force_eV_per_A": 0.078}, "run_times": ["structure search with the learned potential PET-MAD and D3 (156 atoms): 238 s on 16 vCPUs (AMD EPYC).", "r²SCAN+rVV10 relaxation of a slab in our DFT code, 5 runs (72 to 156 atoms): 147 to 4,082 s each on 16 vCPUs (AMD EPYC, Intel Xeon).", "r²SCAN+rVV10 single point of a slab in our DFT code (156 atoms): 1,178 s on 60 vCPUs (Intel Xeon).", "r²SCAN+rVV10 single point of a slab in our DFT code, 2 runs (72 to 84 atoms): 93 to 186 s each on 16 vCPUs (AMD EPYC, Intel Xeon)."]}